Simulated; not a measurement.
{"formula": "Y2MgS4", "space_group": "Fd-3m", "property": "point defect", "of": {"defect": "Zr on Y's site"}, "method": {"name": "HSE06 supercell at one k-point, with the atoms held where r²SCAN left them after a search in PBEsol, and corrected for its size", "program": "VASP 6.6.1, with our DFT code for the band gap and the permittivities, and pydefect 0.10.1 for the correction"}, "notes": ["Charges from +1 to −1 were calculated, in a supercell of 56 atoms whose images lie 11.1 Å apart. There, at one mean-value k-point, away from Γ, VASP relaxed eight defect structures with PBEsol, and then, with r²SCAN, the best at each charge that the defect held. A relaxation stops, often at its first step in the second functional, once it is predicted to gain under 4 meV more in the first or 8 meV in the second, and that gain is counted. One that runs out of steps may have up to 50 meV left. The size correction (after Kumagai and Oba) uses a static permittivity of 11.8.", "Where Zr has a partly filled d or f shell, its levels are less sure, since its structures and spins come from semilocal functionals, and a hybrid too can misplace such a shell.", "Only the nearest neighbours are listed, so longer bonds may be left out.", "The remaining notes are on the crystal's structure and ground state.", "The gap in r²SCAN is typically 20 to 30% too narrow, by our tests."], "caution": "Some of these results are doubtful; see the notes after them.", "structure": {"origin_choice": 2, "cell": {"a": 11.141}, "sites": [["Y", "16c", 0, 0, 0], ["Mg", "8b", 0.375, 0.375, 0.375], ["S", "32e", 0.2456, 0.2456, 0.2456]], "relaxed_in": "r²SCAN", "starting_structure": "a calculated one from the Materials Project"}, "values": {"host_band_gap_eV": 2.78, "stable_charges": [1, 0], "further_charges_may_be_stable": true, "transition_levels": [{"charges": "+1/0", "above_valence_band_eV": null, "below_conduction_band_eV": null}]}, "ground_state": {"method": "r²SCAN", "program": "our DFT code", "energy_above_hull_meV_per_atom": 11, "magnetic_order": "none"}, "notes_on_the_results": {"notes": ["VASP then ran HSE06 on three of the defect's structures and on the perfect cell, with the atoms held. Those are the states that were stable in r²SCAN or might become so, with any other spin that lay lowest in PBEsol but that neither of the two could hold, and the hybrid hasn't tested any other charge. The valence-band top is the perfect cell's highest level, moved by r²SCAN's step from its k-point to the true top, and the gap of 2.8 eV is HSE06's by our DFT code.", "As the Fermi level rises through the gap, the defect's charge goes from +1 to 0. (+1/0) isn't settled: at a charge of 0, the study in r²SCAN, with self-interaction taken out, traps its electron, and the hybrid binds it less than that study does, and by under 0.6 eV if at all, on a structure from that study. It isn't known whether the defect can turn negative.", "Counting from the valence-band top, the study from r²SCAN's energies, in the same gap, has (+1/0) at 2.21 eV. That study's energy at a charge of 0 isn't plain r²SCAN's, whose self-interaction tends to spread a carrier. The trapped electron's energy is taken from its orbital, as calculated in the same structure without that carrier.", "At a charge of +1, it has 6 S at 2.60 Å, where Y had 6 S at 2.74 Å.", "With self-interaction taken out, the study in r²SCAN traps an electron 0.57 eV from the conduction-band bottom, at a charge of 0. Methods can differ by half an eV or more on such a carrier, even on one structure.", "These further numbers aren't settled. A state at a charge of 0 isn't counted, since a carrier is bound less than in r²SCAN with its self-interaction taken out. If it is counted, then by HSE06's own states, at +1 and 0, (+1/0) lies 0.30 eV below the conduction-band bottom.", "No starting structure put a second electron into the first one's distortion, so a state with two may lie lower than any here, which would deepen its level or add one.", "HSE06 often makes so wide a gap too narrow, by a few tenths of an eV or, in the widest, by over 2 eV, so levels may lie further from one edge or both than is given, and one just inside the true gap may be missed."], "on_the_method": {"known_error": "Twenty donors' levels were 0.13 eV from measured ones on average, but the eight deeper than 0.1 eV were 0.3 off and the worst 1.2."}}, "run_times": {"this_property": ["Our DFT code, r²SCAN single point (14 atoms, 3×3×3 k-mesh): 5 s on 4 vCPUs (Intel Xeon).", "Our DFT code, HSE06 single point (14 atoms, 3×3×3 k-mesh): 12 s on 16 vCPUs (AMD EPYC).", "Our DFT code, r²SCAN single point with band energies (14 atoms, 4×4×4 k-mesh, bands at 4 k-points): 7 s on 4 vCPUs (Intel Xeon).", "Our DFT code, r²SCAN DFPT Γ-point phonons, permittivity and Born charges with their ground state (14 atoms, 4×4×4 k-mesh, further k-points of its own for the field's response): 35 s on 16 vCPUs (AMD EPYC).", "pydefect, finite-size charge corrections, 15 runs: 2 to 5 s each on 4 vCPUs (AMD EPYC), summing to 47 s.", "Its runs, timed or not, include those on the perfect crystal, and the semilocal search for the defect's structures."]}}